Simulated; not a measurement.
{"formula": "C5H8AgBrN2", "space_group": "C2/m", "property": "relaxed structure and formation energy", "method": {"name": "r²SCAN+rVV10", "program": "dft", "known_error": "On molecular and organic crystals with hydrogen in our tests, none with a Hubbard U, it put 14 formation energies 0.1 eV per atom below their measured enthalpies, and made volumes 5% too small, on average. Its competing phases and elements may have used any of our builds. Put on one zero, their energies agreed within 0.13 meV per atom in nine of ten, but about one magnetic run in fifty ended in another state."}, "notes": ["The hull is built from a list of measured and predicted phases of these elements, in the same method. Most of those were relaxed by a learned potential and then loosely by DFT, which in a few left the potential's cell as it was.", "In our tests the cohesive energies of 22 transition metals missed by 0.4 eV per atom on average, and a compound carries its elements' errors in proportion.", "The formation energy leaves out zero-point energy, which matters with so much hydrogen.", "An organic compound can lie far above the hull and still keep, since its bonds change only over high barriers.", "The groups are judged by their atoms' distances, and leave out bonds to metals.", "A label such as Ag1 counts that element's sites, in the structure's order.", "The formation energy is relative to fcc Ag, graphite, N₂ molecules, H₂ molecules and solid Br₂.", "Our list of phases has no other structure of this formula, so none was compared.", "r²SCAN+rVV10 puts Cu's and Ag's filled d levels too high, so such a compound's gap is typically 0.6 to 1.1 eV too narrow, and can close."], "structure": {"cell": {"a": 15.533, "b": 6.142, "c": 8.185, "beta": 109.84}, "sites": [["Ag", "2a", 0, 0, 0], ["Ag", "2b", 0, 0.5, 0], ["C", "4i", 0.1022, 0, 0.6791], ["C", "4i", 0.1329, 0, -0.0033], ["C", "4i", 0.2117, 0, 0.3149], ["C", "4i", 0.2566, 0, 0.9122], ["C", "4i", 0.2871, 0, 0.0885], ["N", "4i", 0.1625, 0, 0.8593], ["N", "4i", 0.2105, 0, 0.1368], ["H", "4i", 0.1438, 0, 0.5957], ["H", "4i", 0.2825, 0, 0.4024], ["H", "4i", 0.2936, 0, 0.8219], ["H", "4i", 0.3557, 0, 0.1817], ["H", "8j", 0.0591, 0.1452, 0.6529], ["H", "8j", 0.1765, 0.1448, 0.3377], ["Br", "4i", 0.4436, 0, 0.6776]], "relaxed_in": "r²SCAN+rVV10", "before_relaxation": {"source": "a measured one from the Crystallography Open Database", "space_group": "C2/m", "cell": {"a": 15.696, "b": 6.416, "c": 8.298, "beta": 110.66}, "sites": [["Ag", "2a", 0, 0, 0], ["Ag", "2b", 0, 0.5, 0], ["C", "4i", 0.1001, 0, 0.6853], ["C", "4i", 0.1327, 0, 0], ["C", "4i", 0.2131, 0, 0.3149], ["C", "4i", 0.2554, 0, 0.9189], ["C", "4i", 0.2855, 0, 0.089], ["N", "4i", 0.1612, 0, 0.8636], ["N", "4i", 0.2106, 0, 0.1399], ["H", "4i", 0.1352, 0, 0.6234], ["H", "4i", 0.2619, 0, 0.3993], ["H", "4i", 0.2772, 0, 0.8379], ["H", "4i", 0.3407, 0, 0.1667], ["H", "8j", 0.0861, 0.1118, 0.6562], ["H", "8j", 0.192, 0.1058, 0.3351], ["Br", "4i", 0.4415, 0, 0.6859]]}}, "values": {"formation_energy_eV_per_atom": -0.094, "energy_above_hull_meV_per_atom": 223, "cohesive_energy_eV_per_atom": 4.3, "band_gap_eV": 2.78, "gap_is_direct": false, "least_direct_gap_eV": 3.02, "density_g_per_cm3": 2.57, "volume_Å3_per_atom": 10.8, "magnetic_order": "none", "covalent_groups_of_non_metals_per_formula_unit": {"C5H8N2": 1}, "dimensions_of_bonding": 1, "is_polar": false, "nearest_neighbours_Å": {"C–H": 1.08, "C–N": 1.35, "Ag–C": 2.07, "Ag–Br": 2.48}, "neighbours": {"Ag1": "2 C at 2.07 Å (180° apart) and 2 Ag at 3.07 Å", "Ag2": "2 Br at 2.48 Å (180° apart) and 2 Ag at 3.07 Å", "C1 and C3": "3 H at 1.09 Å and 1 N at 1.45 Å", "C2": "2 N at 1.35 Å (104° apart) and 1 Ag at 2.07 Å", "C4 and C5": "1 H at 1.08 Å, 1 C at 1.36 Å and 1 N at 1.37 to 1.38 Å (C–C–N 106 to 107°)", "N1 and N2": "3 C at 1.35 to 1.45 Å", "H1, H2, H3, H4, H5 and H6": "1 C at 1.08 to 1.09 Å", "Br": "1 Ag at 2.48 Å"}, "lowest_mixture_of_other_formulas": [{"formula": "NH4Br", "space_group": "P-43m", "share_of_atoms": 0.353, "formation_energy_eV_per_atom": -0.6, "structure_is_from": "the Materials Project"}, {"formula": "C", "share_of_atoms": 0.279}, {"formula": "NH3", "space_group": "P2_13", "share_of_atoms": 0.235, "formation_energy_eV_per_atom": -0.365, "structure_is_from": "the Materials Project"}, {"formula": "CH4", "space_group": "I-43m", "share_of_atoms": 0.073, "formation_energy_eV_per_atom": -0.258, "structure_is_from": "the Materials Project"}, {"formula": "Ag", "share_of_atoms": 0.059}], "energy_above_that_mixture_meV_per_atom": 223}, "measured": ["The calculation began from the structure of COD 7011588 (Lee et al., Journal of the Chemical Society, Dalton Transactions, 2002, doi:10.1039/b201957d).", "Measured: volume 11.50 Å³/atom (293 K, diffraction)."], "notes_on_the_results": {"notes": ["DFT reaches this structure both by itself and after a learned potential has taken the relaxation's first steps. No distortion of lower symmetry was looked for, except any that an order of spins or orbitals brings, so the crystal may be unstable against one.", "Its volume ends 6% smaller than in the measured structure from which it began. The calculation leaves out thermal and zero-point expansion.", "The strongest bonds, judged by their lengths, form chains, and the shortest contact between those is H–H at 2.50 Å. Between atoms other than H it is C–C at 3.14 Å.", "No moments survive from a start with parallel spins.", "The band gap is indirect, from the zone-boundary point k = (1, 0, −0.5) to a point near k = (0, 0.55, 0). The least direct gap lies at the zone-boundary point k = (1, 0, −0.5). Here k is in the reciprocal axes of the conventional cell."]}, "run_times": {"relaxation_and_ground_state": ["The learned potential PET-MAD, first guess at the structure, which DFT may not use (34 atoms): 15 s on 4 vCPUs (Intel Xeon).", "r²SCAN+rVV10 single point, 2 runs (34 atoms, 30 k-points, spin-polarised): 8 to 9 s each on 16 vCPUs (AMD EPYC).", "r²SCAN+rVV10 relaxation, 4 runs (34 atoms): from 9 s (96 k-points, 2 steps) to 15 s (30 k-points, 10 steps) on 16 vCPUs (AMD EPYC), summing to 46 s.", "r²SCAN+rVV10 single point with band energies, 4 runs (34 atoms, 36 k-points): from 4 s (bands at 10 k-points) to 16 s (bands at 87 k-points) on 16 vCPUs (AMD EPYC), summing to 37 s.", "Together these used 28 vCPU-minutes."]}}